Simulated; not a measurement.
{"formula": "Zn2MnSiO4(OH)2", "space_group": "P2_1/c", "property": "effective masses", "method": {"name": "r²SCAN+U without spin–orbit coupling or phonons, as the bare bands' conductivity masses, averaged over each edge's carriers at 300 K", "program": "The DFT code and BoltzTraP2 26.3.1"}, "notes": ["A carrier's mass is the harmonic mean over directions.", "The distance to the next band is the least at one k-point, among the states within 0.1 eV of the edge.", "The moments are held in their order, which a real crystal may have lost at 300 K. Another order, even of nearly the same energy, can halve or double a heavy mass.", "Values are capped at 50 mₑ. A heavier mass is only rough, and the interpolation's noise can make it far too light.", "These masses can depend strongly on the U, and with the same U two codes differed by a quarter in one of our tests. Real carriers in such a crystal may hop as small polarons, which are left out.", "Coordinates of k are in the reciprocal axes of the conventional cell.", "The remaining notes are on the crystal's structure and ground state.", "In our tests on oxides of divalent Mn or Ni, the gap in r²SCAN with a U was mostly too narrow, by up to 1.8 eV.", "r²SCAN+U can choose the wrong magnetic order, or give one to a crystal that really has none."], "caution": "Some of these results are doubtful; see the notes after them.", "structure": {"cell": {"a": 11.755, "b": 5.297, "c": 8.177, "beta": 95.6}, "sites": [["Zn", "4e", 0.0801, 0.0649, 0.271], ["Zn", "4e", 0.2498, 0.0609, 0.6062], ["Mn", "4e", 0.4522, 0.7427, 0.3928], ["H", "4e", 0.3632, 0.2798, 0.9075], ["H", "4e", 0.3662, -0.0204, 0.1449], ["Si", "4e", 0.1704, 0.565, 0.4307], ["O", "4e", 0.0646, 0.0744, 0.8203], ["O", "4e", 0.139, 0.6391, 0.96], ["O", "4e", 0.1932, 0.0801, 0.1075], ["O", "4e", 0.2842, 0.5381, 0.3323], ["O", "4e", 0.3843, 0.0901, 0.4885], ["O", "4e", 0.4432, 0.5873, 0.6504]], "relaxed_in": "r²SCAN+U (U = 1.7 eV on Mn)", "starting_structure": "a measured one from the Crystallography Open Database"}, "values": {"electron_mass_mₑ": 0.43, "electron_masses_by_direction_mₑ": {"at 2° from a": 0.5, "across that direction": 0.4}, "electron_density_of_states_mass_mₑ": 0.42, "effective_density_of_conduction_states_at_300_K_per_cm3": 6.9e+18, "conduction_bottom_at": "Γ", "distance_to_the_next_conduction_band_of_its_spin_eV": 1.28, "hole_mass_mₑ": 9.4, "hole_masses_by_direction_mₑ": {"along c": 5.2, "along b": 7.8, "normal to the bc plane": "over 50"}, "hole_density_of_states_mass_mₑ": 9.0, "effective_density_of_valence_states_at_300_K_per_cm3": 6.8e+20, "valence_top_at": "zone-boundary point k = (0, 0, 0.5)", "distance_to_the_next_valence_band_of_its_spin_eV": 0.1}, "ground_state": {"method": "r²SCAN+U", "program": "dft", "energy_above_hull_meV_per_atom": 0, "magnetic_order": "antiferromagnetic"}, "notes_on_the_results": {"notes": ["Holes, whose edge lies at the zone-boundary point k = (0, 0, 0.5): 5.25 mₑ along c, 7.83 along b and 950 normal to the bc plane, with a harmonic mean of 9.40. Their density-of-states mass, with all bands and valleys, is 8.99 mₑ. At the edge's own wavevector, the next band of its spin lies 0.29 eV lower. Among the states within 0.1 eV of the edge, that vertical distance falls to about 0.10 eV."], "on_the_method": {"known_error": "We have no test on magnets or on bands as narrow as its holes', whose masses depend strongly on the functional and the U, and whose real carriers often hop as small polarons."}}, "run_times": {"this_property": ["r²SCAN+U single point with band energies, 6 runs (48 atoms, 80 k-points, spin-polarised): from 71 s (bands at 55 k-points) to 4.7 min (bands at 320 k-points) on 16 vCPUs (AMD EPYC), summing to 15 min.", "BoltzTraP2, band interpolation and Boltzmann transport (48 atoms, 8 bands, 643 irreducible k-points): 32 s on 4 vCPUs (AMD EPYC).", "Together these used 4.1 vCPU-hours."]}}